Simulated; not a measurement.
{"formula": "HfTi6Sn4", "space_group": "R-3m", "property": "magnetic ground state among collinear orders", "method": {"name": "r²SCAN", "program": "dft", "known_error": "On metals with no moment on V to Ni or in an f shell in our tests, it told rightly whether a magnet has a net moment or is an antiferromagnet in 4 of 7, gave moments to 7 of 18 that have no magnetic order, and made weak magnets' moments several times too large. Its competing phases and elements may have used any of our builds. Put on one zero, their energies agreed within 0.13 meV per atom in nine of ten, but about one magnetic run in fifty ended in another state."}, "notes": ["The moments are spins alone, and a site's is that within a sphere whose radius is about 0.4 of its atom's shortest bond.", "The values with spin–orbit coupling rest on a further run, with no atom moved and the spins started along c. All the others leave it out.", "r²SCAN can give a metal moments that are too large, or that the real one lacks, and can choose the wrong order."], "caution": "Some of these results are doubtful; see the notes after them.", "structure": {"cell": {"a": 5.727, "c": 22.515}, "sites": [["Hf", "3a", 0, 0, 0], ["Ti", "18h", 0.1622, 0.8378, 0.439], ["Sn", "6c", 0, 0, 0.1259], ["Sn", "6c", 0, 0, 0.332]], "relaxed_in": "r²SCAN", "starting_structure": "a calculated one from the Open Quantum Materials Database"}, "values": {"magnetic_order": "antiferromagnetic", "kind_of_order_is_decided_in_this_method": false, "net_moment_μB_per_formula_unit": 0.0, "site_moments_μB": {"Hf": [0.1, -0.1], "Ti": [0.7, -0.7]}, "with_spin_orbit": {"sizes_of_spin_moments_μB": {"Ti": 0.68}}, "without_it_on_the_same_k_points": {"sizes_of_spin_moments_μB": {"Ti": 0.68}}, "list_of_orders": [{"order": "the ground state's order (spins opposed in none of the Ti–Ti pairs at 2.93 Å, all at 3.22 Å and none at 4.74 Å)", "energy_meV_per_magnetic_atom": -0.8}, {"order": "spins opposed in none of the Ti–Ti pairs at 2.93 Å, all at 3.22 Å and all at 4.74 Å", "energy_meV_per_magnetic_atom": -0.3}, {"order": "parallel spins", "energy_meV_per_magnetic_atom": 0}, {"order": "spins opposed in 2/3 of the Ti–Ti pairs at 2.93 Å, all at 3.22 Å and 1/3 at 4.74 Å", "energy_meV_per_magnetic_atom": 0.0}]}, "ground_state": {"method": "r²SCAN", "program": "dft", "energy_above_hull_meV_per_atom": 14}, "notes_on_the_results": {"notes": ["By their coarse meshes of k-points, the list's energies can be several meV off.", "The magnetic order is undecided, since the lowest states are too close to rank with confidence. One of them has a net moment of 4.7 μB per formula unit, and the values are for another. Spins are parallel out to 2.94 Å, and opposed in all of the Ti–Ti pairs at 3.18 Å and in all at 4.23 Å. The spins form (001) layers 2.8 to 4.8 Å apart, two up and two down.", "This is the lowest state found from 15 collinear starts. The list's distances and energies, per Ti, are from rougher runs with fewer k-points, on the structure relaxed from parallel spins. With the two compared states relaxed and with the full k-points, this state lies 2.8 meV per Ti below parallel spins. The list leaves out further states, from +3.3 up."]}}